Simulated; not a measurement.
{"formula": "Mg5AgAl", "space_group": "C2/c", "property": "plasma frequency and Fermi velocity", "method": {"name": "r²SCAN", "program": "The DFT code and BoltzTraP2 26.3.1", "known_error": "In our tests on 28 metals, its plasma frequencies missed the measured ones by 13% in the median and were mostly too high, most of all in the magnets Fe and FeSn, at 1.7 and 2.6 times the measured."}, "notes": ["BoltzTraP2 interpolated the bands from 4333 irreducible k-points. The sums over the Fermi surface are at 300 K, without spin–orbit coupling. The plasma frequency is Drude's, unscreened. All electrons are taken to have one mean free path λ, which isn't calculated. Correlations that make electrons heavier are left out."], "structure": {"cell": {"a": 10.324, "b": 10.531, "c": 5.516, "beta": 105.29}, "sites": [["Mg", "4e", 0, 0.2752, 0.25], ["Mg", "8f", 0.145, 0.1918, 0.8152], ["Mg", "8f", 0.251, 0.4218, 0.6098], ["Ag", "4a", 0, 0, 0], ["Al", "4e", 0, 0.5589, 0.25]], "relaxed_in": "r²SCAN", "starting_structure": "a calculated one from the Alexandria database"}, "values": {"plasma_frequency_eV": 4.94, "rms_fermi_velocity_1e5_m_per_s": 7.32, "resistivity_times_mean_free_path_1e-16_ohm_m2": 16.2, "lowest_plasma_frequency_eV": 4.71, "highest_plasma_frequency_eV": 5.07, "resistivity_times_mean_free_path_along_best_axis_1e-16_ohm_m2": 15.4, "resistivity_times_mean_free_path_along_worst_axis_1e-16_ohm_m2": 17.0}, "ground_state": {"method": "r²SCAN", "program": "dft", "energy_above_hull_meV_per_atom": 70, "magnetic_order": "none"}, "notes_on_the_results": {"notes": ["The plasma frequency is 5.07 eV at 28° from [101], 5.04 along b and 4.71 at 7° from [10−1], with a root mean square of 4.94. On their own k-mesh, these sums have 0.36 states per eV and atom at the Fermi level.", "The resistivity times λ is 15.4 × 10⁻¹⁶ Ω m² at 28° from the normal to the ab plane, 16.4 along b and 17.0 at 4° from [10−1], with a harmonic mean of 16.2."]}, "run_times": {"this_property": ["r²SCAN single point with band energies, 11 runs (14 atoms, 180 k-points): from 13 s (bands at 222 k-points) to 52 s (bands at 1,445 k-points) on 16 vCPUs (AMD EPYC), summing to 5.1 min.", "BoltzTraP2, band interpolation and Boltzmann transport, 4 runs (14 atoms): from 6 s (7 bands, 88 irreducible k-points) to 15 s (7 bands, 1,586 irreducible k-points) on 4 vCPUs (Intel Xeon), summing to 39 s.", "BoltzTraP2, band interpolation and Boltzmann transport (14 atoms, 7 bands, 4,333 irreducible k-points): 52 s on 32 vCPUs (AMD EPYC).", "Together these used 1.9 vCPU-hours."]}}